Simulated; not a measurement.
{"formula": "Cd(OH)2", "space_group": "Cm", "property": "dielectric response", "method": {"name": "r²SCAN perturbation theory, at 0 K", "program": "dft"}, "notes": ["Harmonic stretches of bonds to H lie several per cent above the real ones.", "Any group that turns in the real crystal, and would add to the static permittivity, is held here in one orientation.", "The indices and the reflectance, at normal incidence, hold well below the gap and above the vibrations, and the polarisability is by Clausius and Mossotti's relation. A single permittivity is a mean over directions, and the single index and the reflectance follow from the mean electronic permittivity. The principal indices are listed lowest first, and the birefringence is their spread.", "Tensors have x along a and y in the plane of a and b, and a Born tensor is that of the atom at its site's listed position, with a row for each direction of the field. An element's sites are numbered in the structure's order.", "The listed frequencies are harmonic, at Γ and transverse, with each degenerate set given once. Stability away from Γ wasn't calculated.", "The static permittivity is for a cell that keeps its shape, so it leaves out any part from a piezoelectric strain.", "The remaining notes are on the crystal's structure and ground state.", "The gap of an oxide of Zn, Cd, In or tetravalent Sn in r²SCAN is often half the real one."], "caution": "The crystal's structure or ground state is in some doubt; see the notes after the results.", "values": {"static_permittivity": 7.48, "electronic_permittivity": 3.22, "ionic_permittivity": 4.26, "refractive_index": 1.8, "principal_refractive_indices": [1.78, 1.804, 1.804], "birefringence": 0.024, "reflectance_below_the_gap": 0.081, "electronic_polarisability_Å3_per_formula_unit": 5.07, "static_permittivity_tensor": [[7.18, 0, -0.33], [0, 8.13, 0], [-0.33, 0, 7.13]], "electronic_permittivity_tensor": [[3.2, 0, -0.04], [0, 3.25, 0], [-0.04, 0, 3.22]], "born_charges_e": [{"site": "Cd", "mean": 2.33, "tensor": [[2.28, 0.04, -0.08], [0.12, 2.32, 0.09], [-0.09, 0.03, 2.39]]}, {"site": "O1", "mean": -1.53, "tensor": [[-1.27, 0, 0.37], [0, -1.67, 0], [0.34, 0, -1.65]]}, {"site": "O2", "mean": -1.48, "tensor": [[-1.54, 0, -0.4], [0, -1.77, 0], [-0.37, 0, -1.13]]}, {"site": "O3", "mean": -1.65, "tensor": [[-1.69, -0.04, -0.04], [-0.08, -1.68, -0.07], [-0.04, -0.06, -1.57]]}, {"site": "H1", "mean": 0.32, "tensor": [[0.22, 0, -0.05], [0, 0.39, 0], [-0.04, 0, 0.35]]}, {"site": "H2", "mean": 0.3, "tensor": [[0.36, 0, 0.05], [0, 0.31, 0], [0.03, 0, 0.22]]}, {"site": "H3", "mean": 0.51, "tensor": [[0.52, -0.38, 0.13], [-0.38, 0.73, -0.17], [0.14, -0.17, 0.28]]}], "infrared_active_frequencies_cm-1": [71, 107, 129, 160, 187, 227, 245, 259, 263, 296, 309, 313, 334, 378, 439, 615, 638, 667, 709, 918, 943, 949, 976, 3401, 3437, 3729, 3775], "permittivity_that_each_adds": [0.0, 0.0, 0.02, 0.34, 0.55, 0.46, 0.24, 0.35, 0.85, 0.74, 0.01, 0.15, 0.01, 0.11, 0.04, 0.03, 0.06, 0.11, 0.09, 0.0, 0.0, 0.02, 0.04, 0.02, 0.01, 0.0, 0.0], "other_optical_frequencies_cm-1": [], "highest_polar_longitudinal_frequency_cm-1": 3777}, "measured": ["Measured on Cd(HO)2 (P-3m1): highest zone-centre phonon 3607 cm⁻¹ (powder, infrared absorption).", "Measured on Cd(OH)2 (P-3m1): refractive index 1.802 (at 589 nm, in the basal plane).", "Measured on Cd(OH)2 (P-3m1): refractive index 1.802 (at 589 nm, middle principal value)."], "structure": {"cell": {"a": 6.721, "b": 10.226, "c": 3.428, "beta": 122.06}, "sites": [["Cd", "4b", 0, 0.1529, 0], ["O", "2a", 0.1119, 0, 0.6022], ["O", "2a", 0.688, 0, 0.6288], ["O", "4b", 0.3821, 0.2194, 0.3792], ["H", "2a", 0.2813, 0, 0.7776], ["H", "2a", 0.6747, 0, 0.3335], ["H", "4b", 0.4813, 0.141, 0.4766]], "relaxed_in": "r²SCAN", "starting_structure": "a calculated one from the Materials Project"}, "ground_state": {"method": "r²SCAN", "program": "dft", "energy_above_hull_meV_per_atom": 0, "magnetic_order": "none"}, "notes_on_the_results": {"notes": ["Of the 4.26 that the ions add to the mean permittivity, 0.85 comes from the vibration at 263 cm⁻¹ (kinetic energy 80% O and 17% Cd), 0.74 from that at 296 cm⁻¹ (83% O and 15% Cd) and 0.55 from that at 187 cm⁻¹ (89% O). The lowest vibration that adds 0.1 or more is at 160 cm⁻¹ (82% O and 11% Cd), and adds 0.34. The polar vibrations' mean frequency, weighted by what each adds and taken over inverse squares, is 244 cm⁻¹.", "The lowest optical vibration's kinetic energy is 89% Cd and 10% O, and the highest one's 94% H.", "The remaining notes are on the crystal's structure and ground state.", "The crystal's relaxation moved far from the starting structure."], "on_the_method": {"known_error": "In our tests against measurements, in r²SCAN, electronic permittivities of main-group and closed-shell compounds were typically 4% too high (65 crystals), and static ones under 20 were 4% off (85, mostly measured at room temperature), but no tested crystal was molecular or hydrogen-bonded."}}, "run_times": {"this_property": ["r²SCAN DFPT Γ-point phonons, permittivity and Born charges with their ground state (10 atoms, 144 k-points, further k-points of its own for the field's response): 54 s on 16 vCPUs (Intel Xeon)."]}}